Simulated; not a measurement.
{"formula": "Ni6PdAl", "space_group": "P4/mmm", "property": "Bader charges", "method": {"name": "r²SCAN, with Bader's analysis of the density", "program": "our DFT code", "known_error": "In our tests on over 100 crystals, our DFT code's and VASP's mean charges of an element differed by 0.01 e in the median, and by about 0.3 e at most, in perchlorates, where our DFT code's match a calculation with all the electrons."}, "notes": ["Sites are numbered by element in the order of the structure's list, and are given only where an element's atoms differ by 0.05 e or more.", "A Bader charge is not an oxidation state: in a salt it's usually smaller, and in an alloy it also counts how the atoms share the space.", "Our own script averages the atoms' charges, and gives any maximum of the density on a bond between two like atoms of a non-metal or metalloid to those atoms.", "Electrons between the atoms, as in an electride, count as an atom's unless the density has a maximum there.", "The remaining notes are on the crystal's structure and ground state.", "r²SCAN can give a metal moments that are too large, or that the real one lacks, and can choose the wrong order."], "values": {"mean_charges_e": {"Ni": -0.28, "Pd": -0.37, "Al": 2.05}, "charges_of_unlike_sites_e": {"Ni1": 0.1, "Ni2": -0.54, "Ni3": -0.31}, "mean_basin_volumes_Å3": {"Ni": 11.9, "Pd": 14.5, "Al": 5.0}}, "structure": {"cell": {"a": 3.574, "c": 7.112}, "sites": [["Ni", "1a", 0, 0, 0], ["Ni", "1b", 0, 0, 0.5], ["Ni", "4i", 0, 0.5, 0.2574], ["Pd", "1c", 0.5, 0.5, 0], ["Al", "1d", 0.5, 0.5, 0.5]], "relaxed_in": "r²SCAN", "starting_structure": "a calculated one from the Materials Project"}, "ground_state": {"method": "r²SCAN", "program": "our DFT code", "energy_above_hull_meV_per_atom": 96, "magnetic_order": "ferromagnetic"}, "run_times": {"this_property": ["Our DFT code, r²SCAN single point with Bader charges (8 atoms, 968 k-points, spin-polarised): 1.8 min on 4 vCPUs (AMD EPYC)."]}}